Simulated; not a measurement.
{"formula": "(NO2)ClO4", "space_group": "C2/c", "property": "spin–orbit splittings at the band edges", "method": {"name": "r²SCAN with spin–orbit coupling", "program": "dft", "known_error": "In our tests on 11 semiconductors with no atom heavier than tellurium, r²SCAN's split-off energies were typically 5% under the measured ones (in Carrier and Wei, arXiv:cond-mat/0403409), while its gaps are usually too narrow, and its spin splittings have had only one test against measurement (Sakano et al., arXiv:1205.3005)."}, "notes": ["The bands, and so the gap, were made self-consistent with spin–orbit coupling, with no atom moved.", "The crystal has an inversion, which with time reversal keeps every level twofold, so no band's spins are split.", "Coordinates of k are in the reciprocal axes of the conventional cell.", "The remaining notes are on the crystal's structure and ground state.", "In a crystal of molecules, the gap in r²SCAN+rVV10 was typically 35 to 45% narrower than by G₀W₀ in our tests."], "values": {"r²SCAN_gap_without_the_coupling_eV": 2.4, "r²SCAN_gap_with_the_coupling_eV": 2.4, "valence_top_at": "near k = (0, 0.42, 0)", "conduction_bottom_at": "near k = (0.33, 0.17, −0.12)", "valence_spin_splitting_meV": 0, "valence_spin_splitting_coefficient_α_eV_Å": 0, "conduction_spin_splitting_meV": 0, "conduction_spin_splitting_coefficient_α_eV_Å": 0}, "structure": {"cell": {"a": 8.924, "b": 6.95, "c": 7.124, "beta": 113.81}, "sites": [["N", "4e", 0, 0.1666, 0.25], ["Cl", "4e", 0, 0.6801, 0.25], ["O", "8f", 0.0539, 0.1956, 0.6249], ["O", "8f", 0.134, 0.439, 0.8803], ["O", "8f", 0.1355, 0.1664, 0.2972]], "relaxed_in": "r²SCAN+rVV10", "starting_structure": "a calculated one from the Materials Project"}, "ground_state": {"method": "r²SCAN+rVV10", "program": "dft", "energy_above_hull_meV_per_atom": 123, "magnetic_order": "none"}, "notes_on_the_results": {"notes": ["Without the coupling, neither edge is a threefold level that lies clear of the other bands, so no split-off energy is given."]}, "run_times": {"this_property": ["r²SCAN single point (16 atoms, 48 k-points): 8 s on 4 vCPUs (AMD EPYC).", "r²SCAN single point (16 atoms, 216 k-points): 7 s on 16 vCPUs (AMD EPYC).", "r²SCAN single point with band energies (16 atoms, 48 k-points, bands at 110 k-points): 8 s on 16 vCPUs (AMD EPYC).", "r²SCAN single point with band energies (16 atoms, 48 k-points, bands at 45 k-points): 11 s on 4 vCPUs (AMD EPYC).", "r²SCAN+SOC single point with band energies (16 atoms, 48 k-points, with a search for the band edges over many further k-points): 10 s on 16 vCPUs (AMD EPYC).", "Together these used 7.9 vCPU-minutes."]}}